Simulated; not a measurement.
{"formula": "ZnCr2F12", "space_group": "P-1", "property": "electronic permittivity and Born charges", "method": {"name": "HSE06 perturbation theory, with the ions held, on the structure from r²SCAN+U+rVV10 (U = 1 eV on Cr), in its magnetic order", "program": "dft", "known_error": "In our tests of HSE06 on 15 magnetic insulators, beside four in which it gave no value or didn't finish, the electronic permittivity was typically 6% from the measured one, and no crystal's mean error was much over 10%, except in two compounds of Eu, whose values were 20 and 51% too high, but no tested crystal was made of layers or chains."}, "notes": ["The indices and the reflectance, at normal incidence, hold well below the gap and above the vibrations, and the polarisability is by Clausius and Mossotti's relation. A single permittivity is a mean over directions, and the single index and the reflectance follow from the mean electronic permittivity. The principal indices are listed lowest first, and the birefringence is their spread.", "Tensors have x along a and y in the plane of a and b, and a Born tensor is that of the atom at its site's listed position, with a row for each direction of the field. An element's sites are numbered in the structure's order.", "The structure's stability wasn't tested in HSE06.", "The remaining notes are on the crystal's structure and ground state.", "In our tests on five chlorides and bromides, the gap in r²SCAN with a U was up to 1.5 eV too narrow. We have tested no fluoride, whose gap may be several eV too narrow.", "r²SCAN+U+rVV10 can choose the wrong magnetic order, or give one to a crystal that really has none."], "caution": "Some of these results are doubtful; see the notes after them.", "structure": {"cell": {"a": 4.799, "b": 5.157, "c": 8.349, "alpha": 105.43, "beta": 90.03, "gamma": 116.75}, "sites": [["Zn", "1a", 0, 0, 0], ["Cr", "2i", 0.2628, 0.4891, 0.7353], ["F", "2i", -0.0009, 0.2662, 0.8629], ["F", "2i", 0.0079, 0.7306, 0.4424], ["F", "2i", 0.0645, 0.7238, 0.7968], ["F", "2i", 0.4311, 0.2562, 0.7114], ["F", "2i", 0.4618, 0.2611, 0.0669], ["F", "2i", 0.5042, 0.7361, 0.6349]], "relaxed_in": "r²SCAN+U+rVV10 (U = 1 eV on Cr)", "starting_structure": "a calculated one from the Materials Project"}, "values": {"electronic_permittivity": 2.77, "refractive_index": 1.66, "principal_refractive_indices": [1.648, 1.663, 1.679], "birefringence": 0.031, "reflectance_below_the_gap": 0.062, "electronic_polarisability_Å3_per_formula_unit": 15.6, "electronic_permittivity_tensor": [[2.74, -0.02, 0.03], [-0.02, 2.81, -0.01], [0.03, -0.01, 2.76]], "born_charges_e": [{"site": "Zn", "mean": 2.72, "tensor": [[2.62, 0.11, -0.43], [-0.09, 2.96, 0.12], [0.43, 0.11, 2.58]]}, {"site": "Cr", "mean": 4.72, "tensor": [[4.76, -0.13, 0.34], [-0.06, 4.75, -0.11], [-0.14, -0.13, 4.65]]}, {"site": "F1", "mean": -1.18, "tensor": [[-0.73, -0.29, 0.23], [-0.28, -1.71, 0.81], [0.21, 0.77, -1.09]]}, {"site": "F2", "mean": -0.87, "tensor": [[-0.69, -0.18, -0.53], [-0.17, -0.54, -0.33], [-0.54, -0.37, -1.38]]}, {"site": "F3", "mean": -1.21, "tensor": [[-1.72, 0.73, 0.56], [0.72, -1.03, -0.39], [0.48, -0.32, -0.89]]}, {"site": "F4", "mean": -0.81, "tensor": [[-1.21, 0.62, 0.07], [0.6, -0.84, -0.04], [0.16, -0.08, -0.38]]}, {"site": "F5", "mean": -1.17, "tensor": [[-1.13, -0.43, -0.7], [-0.38, -0.9, -0.49], [-0.68, -0.5, -1.48]]}, {"site": "F6", "mean": -0.84, "tensor": [[-0.59, -0.39, 0.25], [-0.37, -1.21, 0.49], [0.3, 0.58, -0.72]]}]}, "ground_state": {"method": "r²SCAN+U+rVV10", "program": "dft", "energy_above_hull_meV_per_atom": 0, "magnetic_order": "ferromagnetic", "kind_of_order_is_decided_in_this_method": false}, "notes_on_the_results": {"notes": ["Light that passes straight through the layers has indices of 1.652 and 1.677, which differ by 0.024.", "Where the gap without exact exchange is narrow or closed, as it is here, HSE06's electronic permittivity can be far off.", "The remaining notes are on the crystal's structure and ground state.", "The magnetic order is undecided, since the lowest states are too close to rank with confidence."]}, "run_times": {"this_property": ["HSE06 single point (15 atoms, 60 k-points, spin-polarised): 15 min on 16 vCPUs (AMD EPYC).", "HSE06 DFPT permittivity and Born charges with their ground state (15 atoms, 60 k-points, further k-points of its own for the field's response, spin-polarised): 7.2 min on 32 vCPUs (AMD EPYC).", "Together these used 7.7 vCPU-hours."]}}